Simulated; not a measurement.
{"formula": "ZrCoSn", "space_group": "P-62m", "property": "relaxed structure and formation energy", "method": {"name": "r²SCAN", "program": "dft", "known_error": "On magnetic metals in our tests, it missed measured formation enthalpies by 0.08 eV per atom and volumes by 2% on average."}, "notes": ["A learned potential took the relaxation's first steps, and DFT finished it. No distortion of lower symmetry was looked for, except any that an order of spins or orbitals brings, so the crystal may be unstable against one.", "The values with spin–orbit coupling rest on a further run, with no atom moved and the spins started along c. All the others leave it out.", "The hull is built from a list of measured and predicted phases of these elements, in the same method. Most of those were relaxed by a learned potential and then loosely by DFT, which in a few left the potential's cell as it was.", "In our tests the cohesive energies of 22 transition metals missed by 0.4 eV per atom on average, and a compound carries its elements' errors in proportion.", "The states at the Fermi level are averaged over about 0.1 eV.", "A label such as Co1 counts that element's sites, in the structure's order.", "The formation energy is relative to ω-Zr (lower in r²SCAN than its usual form), ferromagnetic fcc Co (lower in r²SCAN than its usual form) and grey Sn.", "r²SCAN puts the magnetic metals Cr, Fe and Co too low in energy beside many of their compounds, so one that has been made can seem unstable, most of all where that element is among its competing phases. In our tests, the formation energies of CoSb, Co₂P, Zr₂Co, HfCo₂, FeGe, FeSi and Cr₃Si lay about 0.1 to 0.2 eV per atom above measured ones, but those of Pt's alloys with Cr or Fe (CrPt₃, FePt, FePt₃ and Fe₃Pt) lay about as far below. r²SCAN puts grey tin, the reference for Sn, about 0.1 eV per atom too far below white tin, the metal (against the real difference in Mehl et al., arXiv:2010.07168). So a metal's formation energy can be about 0.1 eV too high for each Sn atom, as our fit to measured intermetallics also finds, with a wide scatter. That changes its energy above the hull only where elemental Sn is a competing phase.", "r²SCAN can give a metal moments that are too large, or that the real one lacks, and can choose the wrong order."], "structure": {"cell": {"a": 7.137, "c": 3.597}, "sites": [["Zr", "3f", 0.3944, 0, 0], ["Co", "1a", 0, 0, 0], ["Co", "2d", "1/3", "2/3", 0.5], ["Sn", "3g", 0.7359, 0, 0.5]], "relaxed_in": "r²SCAN", "before_relaxation": {"source": "a measured one from the Crystallography Open Database", "space_group": "P-62m", "cell": {"a": 7.133, "c": 3.571}, "sites": [["Zr", "3f", 0.4, 0, 0], ["Co", "1a", 0, 0, 0], ["Co", "2d", "1/3", "2/3", 0.5], ["Sn", "3g", 0.732, 0, 0.5]]}}, "values": {"formation_energy_eV_per_atom": -0.442, "energy_above_hull_meV_per_atom": 20, "cohesive_energy_eV_per_atom": 5.0, "band_gap_eV": 0.0, "states_at_fermi_level_per_eV_per_atom": 0.22, "unenhanced_sommerfeld_coefficient_mJ_per_K2_per_mol_of_atoms": 0.51, "density_g_per_cm3": 8.44, "volume_Å3_per_atom": 17.63, "magnetic_order": "antiferromagnetic", "kind_of_order_is_decided_in_this_method": true, "net_moment_μB_per_formula_unit": 0.0, "formation_energy_with_spin_orbit_eV_per_atom": -0.443, "band_gap_with_spin_orbit_eV": 0.0, "states_at_fermi_level_with_spin_orbit_per_eV_per_atom": 0.22, "dimensions_of_bonding": 3, "is_polar": false, "nearest_neighbours_Å": {"Co–Sn": 2.61, "Zr–Co": 2.82}, "neighbours": {"Zr": "5 Co (1 at 2.82 and 4 at 2.84 Å), 6 Sn (2 at 3.03 and 4 at 3.07 Å) and 2 Zr at 3.60 Å", "Co1": "6 Sn at 2.61 Å and 3 Zr at 2.82 Å", "Co2": "3 Sn at 2.66 Å and 6 Zr at 2.84 Å", "Sn": "4 Co (2 at 2.61 and 2 at 2.66 Å) and 6 Zr (2 at 3.03 and 4 at 3.07 Å)"}, "shortest_distances_of_other_pairs_Å": {"Sn–Sn": 3.26, "Co–Co": 3.6}, "lowest_mixture_of_other_formulas": [{"formula": "Co2ZrSn", "space_group": "Fm-3m", "share_of_atoms": 0.667, "formation_energy_eV_per_atom": -0.396, "structure_is_from": "the Materials Project"}, {"formula": "Zr5Sn4", "space_group": "P6_3/mcm", "share_of_atoms": 0.25, "formation_energy_eV_per_atom": -0.65, "structure_is_from": "the Materials Project"}, {"formula": "ZrSn2", "space_group": "Fddd", "share_of_atoms": 0.083, "formation_energy_eV_per_atom": -0.434, "structure_is_from": "the Materials Project"}], "energy_above_that_mixture_meV_per_atom": 20}, "measured": ["Measured at an unlisted temperature: a = 7.133 Å and c = 3.571 Å (Ukrains'kii Fizichnii Zhurnal (Ukrainian Edition) 31, 1258, 1986; COD 1525309). The relaxed volume is 0.8% larger. In the measured cell, the relaxed fractional coordinates put every atom within 0.04 Å of its measured place.", "Measured: volume 17.48 Å³/atom (diffraction)."], "notes_on_the_results": {"notes": ["Another structure of this formula, one built by analogy with a form of HfCoSn, in space group P-62c, lies 2 meV per atom above the crystal, which counts as a tie, and has nearly the same volume.", "The relaxed crystal is itself among the listed phases, one from the Materials Project, and the Materials Project or the COD lists a sample in its space group.", "Its electrons could fill whole bands, but these overlap the next by at least 1.26 eV."]}, "run_times": {"relaxation_and_ground_state": ["r²SCAN single point, 7 runs (9 atoms): from 18 s (396 k-points, light settings) to 4.4 min (396 k-points, spin-polarised, light settings) on 4 vCPUs (AMD EPYC), summing to 13 min.", "r²SCAN single point, 7 runs (spin-polarised): from 17 s (18 atoms, 6×6×6 k-mesh, light settings) to 62 s (18 atoms, 198 k-points, light settings) on 16 vCPUs, summing to 4.7 min.", "r²SCAN relaxation, 2 runs (9 atoms, spin-polarised): 65 s (270 k-points, 5 steps) and 2.6 min (297 k-points, 7 steps) on 16 vCPUs (Intel Xeon).", "r²SCAN single point with band energies (9 atoms, 686 k-points, bands at 166 k-points, spin-polarised): 32 s on 16 vCPUs (AMD EPYC).", "r²SCAN single point with density of states (9 atoms, 128 k-points, 1,024-point k-mesh for the density of states, spin-polarised): 13 s on 16 vCPUs (AMD EPYC).", "r²SCAN+SOC single point with density of states (9 atoms, 128 k-points, 1,024-point k-mesh for the density of states): 1.9 min on 16 vCPUs (AMD EPYC).", "Together these used 3.8 vCPU-hours."]}}